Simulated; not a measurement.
{"formula": "Mg3In2S6", "space_group": "R3", "property": "Seebeck coefficient against doping and temperature", "of": {"carriers": "electrons"}, "method": {"name": "Boltzmann equation at a constant relaxation time, on r²SCAN's bands with spin–orbit coupling and without rVV10", "program": "The DFT code and BoltzTraP2 26.3.1", "known_error": "In our only tests with gaps over 1 eV in r²SCAN, on three oxides and TiCoSb, whose gaps reach 2.2 eV, it fell short of all 14 measured coefficients, typically by a third."}, "notes": ["BoltzTraP2 interpolated the bands from 76 k-points that symmetry leaves distinct, and misses further points near the edges by about 1 meV.", "Each mass is that of one parabolic band with as many electrons and the same conductivity or Seebeck coefficient.", "The values without an axis are for grains of all orientations side by side.", "While one sign of carrier conducts, the coefficient depends on how the relaxation time changes with energy, and not on its length. The second set of values has scattering in proportion to the density of states, which in doped crystals missed measurements by more, nearly always falling short, and sometimes had the wrong sign.", "The highest power factor is sought among the dopings of 10¹⁷ to 10²¹ per cm³ that give the coefficient the carriers' own sign, and leave the Fermi level within 0.5 eV of the gap.", "Doping only moves the Fermi level in the static crystal's bands, which is crude at 10²¹ per cm³. Phonon drag and polarons are left out, and whether the crystal can be so doped or so heated isn't calculated.", "The remaining notes are on the crystal's structure and ground state.", "The gap in r²SCAN+rVV10 is typically 20 to 30% too narrow, by our tests."], "caution": "Some of these results are doubtful; see the notes after them.", "values": {"net_doping_per_cm3": [1e+18, 1e+19, 1e+20, 1e+21], "seebeck_coefficient_microvolt_per_K": {"300 K": [-335, -154, -43, null], "600 K": [-427, -235, -84, null], "900 K": [-483, -288, -120, null]}, "seebeck_coefficient_with_scattering_by_density_of_states_microvolt_per_K": {"300 K": [-283, -112, -19, null], "600 K": [-372, -183, -42, null], "900 K": [-423, -230, -66, null]}, "seebeck_coefficient_by_axis_microvolt_per_K": {"a": {"300 K": [-335, -154, -43, null], "600 K": [-427, -235, -84, null], "900 K": [-483, -288, -120, null]}, "c": {"300 K": [-335, -153, -43, null], "600 K": [-426, -234, -84, null], "900 K": [-482, -287, -120, null]}}, "conductivity_over_relaxation_time_1e18_per_ohm_m_s": {"300 K": [0.093, 0.91, 7.6, null], "600 K": [0.086, 0.85, 7.3, null], "900 K": [0.08, 0.79, 7.0, null]}, "conductivity_over_relaxation_time_by_axis_1e18_per_ohm_m_s": {"a": {"300 K": [0.098, 0.95, 8.0, null], "600 K": [0.091, 0.9, 7.8, null], "900 K": [0.085, 0.83, 7.4, null]}, "c": {"300 K": [0.083, 0.81, 6.7, null], "600 K": [0.077, 0.76, 6.5, null], "900 K": [0.071, 0.7, 6.2, null]}}, "fermi_level_above_the_conduction_band_bottom_eV": {"300 K": [-0.03, 0.04, 0.24, null], "600 K": [-0.13, 0.0, 0.23, null], "900 K": [-0.24, -0.05, 0.21, null]}, "conductivity_mass_in_electron_masses": {"300 K": [0.3, 0.31, 0.37, null], "600 K": [0.33, 0.33, 0.38, null], "900 K": [0.35, 0.36, 0.4, null]}, "seebeck_mass_in_electron_masses": {"300 K": [0.29, 0.29, 0.31, null], "600 K": [0.3, 0.3, 0.32, null], "900 K": [0.31, 0.31, 0.32, null]}, "highest_power_factor_over_relaxation_time_1e10_W_per_m_K2_s": {"300 K": 2.2, "600 K": 5.8, "900 K": 10}, "doping_at_that_power_factor_per_cm3": {"300 K": 1e+19, "600 K": 4e+19, "900 K": 7e+19}, "seebeck_coefficient_at_that_power_factor_microvolt_per_K": {"300 K": -136, "600 K": -137, "900 K": -141}, "gap_of_these_bands_eV": 2.1}, "structure": {"cell": {"a": 6.942, "c": 19.256}, "sites": [["Mg", "9b", 0.0017, 0.321, 0], ["In", "3a", 0, 0, 0.1631], ["In", "3a", 0, 0, 0.5002], ["S", "3a", 0, 0, 0.294], ["S", "3a", 0, 0, 0.6294], ["S", "3a", 0, 0, 0.9594], ["S", "9b", 0.0149, 0.3456, 0.4613]], "relaxed_in": "r²SCAN+rVV10", "starting_structure": "a calculated one, made by putting other elements into a structure from the Materials Project or the Crystallography Open Database and relaxing it with the learned potential PET-OMat"}, "ground_state": {"method": "r²SCAN+rVV10", "program": "dft", "energy_above_hull_meV_per_atom": 78, "magnetic_order": "none"}, "notes_on_the_results": {"notes": ["The bands have a gap of 2.10 eV, against a gap of 2.10 eV without spin–orbit coupling.", "Within 0.3 eV of their bottom, the conduction bands have minima at Γ (one valley).", "A null Seebeck coefficient at one doping is where the Fermi level would lie over 0.5 eV beyond the gap, which wasn't calculated."]}, "run_times": {"this_property": ["r²SCAN single point, 2 runs (11 atoms): 7 s (50 k-points) and 15 s (162 k-points) on 4 vCPUs.", "r²SCAN single point with band energies, 2 runs (11 atoms, 50 k-points): 7 s (bands at 3 k-points) and 25 s (bands at 40 k-points) on 4 vCPUs (AMD EPYC).", "r²SCAN+SOC single point with band energies, 3 runs (11 atoms, 50 k-points): from 11 s (bands at 9 k-points) to 25 s (bands at 69 k-points) on 16 vCPUs (Intel Xeon), summing to 59 s.", "BoltzTraP2, band interpolation and Boltzmann transport (11 atoms, 14 bands, 76 irreducible k-points): 8 s on 4 vCPUs (AMD EPYC).", "BoltzTraP2, band interpolation and search for valleys (11 atoms, 14 bands, 76 irreducible k-points): 3 s on 4 vCPUs (AMD EPYC).", "Together these used 20 vCPU-minutes."]}}